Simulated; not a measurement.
{"formula": "Nb", "space_group": "Im-3m", "property": "sound speeds, the Debye temperature, and rough estimates of the thermal conductivity", "method": {"name": "Christoffel's equation for sound, starting from the crystal as relaxed in PBEsol", "program": "dft", "run_in": "PBEsol", "by_quantity": ["Debye temperature, longitudinal speed of sound, transverse speed of sound: PBEsol, from the elastic constants"], "in_general": "The elastic constants, from strained cells in the ground state's own method, give the speeds and the Debye temperature. Cahill's model gives the conductivity of a glass, and Slack's formula a rough one for the crystal, with no scattering calculated and the anharmonicity guessed from Poisson's ratio. In our test on 51 measured crystals, with r²SCAN's elastic constants, Slack's was typically off by a factor of 2.6, either way. The ground state's own program gives the stresses. Our own scripts fit the elastic constants to them, and apply the published formulas."}, "structure": {"cell": {"a": 3.271}, "sites": [["Nb", "2a", 0, 0, 0]], "relaxed_in": "PBEsol", "starting_structure": "a measured one from the Crystallography Open Database"}, "values": {"longitudinal_sound_speed_of_a_polycrystal_in_km/s": 5.01, "shear_sound_speed_of_a_polycrystal_in_km/s": 1.78, "Debye_mean_of_the_sound_speeds_in_km/s": 1.95, "highest_sound_speed_in_any_direction_in_km/s": 5.48, "lowest_sound_speed_in_any_direction_in_km/s": 1.33, "acoustic_impedance_of_a_polycrystal_in_MRayl": 44.1, "Debye_temperature_from_the_elastic_constants_in_K": 223, "least_lattice_thermal_conductivity_at_300_K_by_Cahill's_model_in_W/(m_K)": 0.65, "lattice_thermal_conductivity_at_300_K_by_Slack's_formula_in_W/(m_K)": null}, "notes_on_the_results": {"notes": ["Sound, from the elastic constants by the DFT code's PBEsol: in a polycrystal 5.01 km/s lengthwise and 1.78 in shear, from a bulk modulus of 184 GPa, a shear modulus of 28.1 GPa and a density of 8.82 g/cm³. Its acoustic impedance is 44.1 MRayl.", "The three waves' speeds in km/s are 5.48, 1.33 and 1.33 along a. Over all directions they range from 1.33 to 5.48.", "Debye temperature: 223 K, from a mean speed of 1.95 km/s, which is over the single crystal's directions and weights the slowest waves most.", "Cahill's model gives 0.65 W/(m K) at 300 K for the conductivity that its lattice would have as a glass, which is roughly the least that it could have.", "In PBEsol it is a metal, whose electrons carry and scatter heat, so Slack's estimate is left out."]}, "run_times": {"this_calculation": ["PBEsol relaxation in a fixed cell for the elastic constants, 2 runs (1 atom, 29×29×29 k-mesh, 1 step): 7 to 11 s each on 4 vCPUs (AMD EPYC)."]}}